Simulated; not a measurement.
{"formula": "ZnF2", "space_group": "Pbcn", "property": "Seebeck coefficient against doping and temperature", "of": {"carriers": "holes"}, "method": {"name": "Boltzmann equation at a constant relaxation time, on r²SCAN's bands with spin–orbit coupling", "program": "The DFT code and BoltzTraP2 26.3.1", "known_error": "In our only tests with gaps over 1 eV in r²SCAN, on three oxides and TiCoSb, whose gaps reach 2.2 eV, it fell short of all 14 measured coefficients, typically by a third."}, "notes": ["BoltzTraP2 interpolated the bands from 322 k-points that symmetry leaves distinct, and misses further points near the edges by about 1 meV.", "Each mass is that of one parabolic band with as many holes and the same conductivity or Seebeck coefficient.", "The values without an axis are for grains of all orientations side by side.", "While one sign of carrier conducts, the coefficient depends on how the relaxation time changes with energy, and not on its length. The second set of values has scattering in proportion to the density of states, which in doped crystals missed measurements by more, nearly always falling short, and sometimes had the wrong sign.", "Doping only moves the Fermi level in the static crystal's bands, which is crude at 10²¹ per cm³. Phonon drag and polarons are left out, and whether the crystal can be so doped or so heated isn't calculated.", "The remaining notes are on the crystal's structure and ground state.", "The gap of a halide in r²SCAN is typically 25 to 35% too narrow, by our tests."], "caution": "Some of these results are doubtful; see the notes after them.", "values": {"net_doping_per_cm3": [1e+18, 1e+19, 1e+20, 1e+21], "seebeck_coefficient_microvolt_per_K": {"300 K": [852, 653, 456, 266], "600 K": [916, 717, 519, 321], "900 K": [940, 742, 543, 344]}, "seebeck_coefficient_with_scattering_by_density_of_states_microvolt_per_K": {"300 K": [751, 552, 356, 177], "600 K": [884, 686, 488, 296], "900 K": [939, 741, 543, 347]}, "seebeck_coefficient_by_axis_microvolt_per_K": {"a": {"300 K": [889, 691, 492, 294], "600 K": [922, 724, 525, 325], "900 K": [939, 740, 542, 342]}, "b": {"300 K": [817, 619, 422, 233], "600 K": [890, 692, 494, 296], "900 K": [921, 723, 524, 326]}, "c": {"300 K": [892, 694, 497, 307], "600 K": [951, 753, 555, 356], "900 K": [967, 769, 570, 371]}}, "conductivity_over_relaxation_time_1e18_per_ohm_m_s": {"300 K": [0.0058, 0.058, 0.58, 5.8], "600 K": [0.0051, 0.051, 0.51, 5.1], "900 K": [0.0046, 0.046, 0.46, 4.6]}, "conductivity_over_relaxation_time_by_axis_1e18_per_ohm_m_s": {"a": {"300 K": [0.0053, 0.053, 0.53, 5.6], "600 K": [0.0054, 0.054, 0.54, 5.4], "900 K": [0.0049, 0.049, 0.49, 4.9]}, "b": {"300 K": [0.0092, 0.092, 0.92, 8.7], "600 K": [0.0064, 0.064, 0.64, 6.2], "900 K": [0.0051, 0.051, 0.51, 5.0]}, "c": {"300 K": [0.0029, 0.029, 0.29, 3.1], "600 K": [0.0036, 0.036, 0.36, 3.6], "900 K": [0.0037, 0.037, 0.37, 3.7]}}, "fermi_level_below_the_valence_band_top_eV": {"300 K": [-0.18, -0.12, -0.06, 0.0], "600 K": [-0.43, -0.31, -0.19, -0.07], "900 K": [-0.69, -0.51, -0.33, -0.15]}, "conductivity_mass_in_electron_masses": {"300 K": [4.9, 4.9, 4.9, 4.9], "600 K": [5.5, 5.5, 5.5, 5.5], "900 K": [6.1, 6.1, 6.1, 6.2]}, "seebeck_mass_in_electron_masses": {"300 K": [16, 16, 16, 17], "600 K": [13, 13, 13, 13], "900 K": [11, 11, 11, 10]}, "highest_power_factor_over_relaxation_time_1e10_W_per_m_K2_s": {"300 K": 41, "600 K": 52, "900 K": 54}, "doping_at_that_power_factor_per_cm3": {"300 K": 1e+21, "600 K": 1e+21, "900 K": 1e+21}, "seebeck_coefficient_at_that_power_factor_microvolt_per_K": {"300 K": 266, "600 K": 321, "900 K": 344}, "gap_of_these_bands_eV": 4.42}, "structure": {"cell": {"a": 4.675, "b": 5.659, "c": 5.138}, "sites": [["Zn", "4c", 0, 0.162, 0.25], ["F", "8d", 0.2315, 0.1121, 0.5804]], "relaxed_in": "r²SCAN", "starting_structure": "a calculated one from the Materials Project"}, "ground_state": {"method": "r²SCAN", "program": "dft", "energy_above_hull_meV_per_atom": 0, "magnetic_order": "none"}, "notes_on_the_results": {"notes": ["The bands have a gap of 4.42 eV, against a gap of 4.43 eV without spin–orbit coupling.", "Within 0.3 eV of their top, the valence bands have maxima at Γ (one valley), at Γ (one valley, 0.05 eV lower), at the zone-boundary point k = (0.5, 0.5, 0) (one valley, 0.07 eV lower), at the zone-boundary point k = (0, 0, 0.5) (one valley, shared by 2 bands, 0.08 eV lower) and further off at other points. Here k is in the reciprocal axes of the conventional cell. Valleys with a barrier of under 15 meV between them count as one.", "The highest power factor is sought among the dopings of 10¹⁷ to 10²¹ per cm³ that give the coefficient the carriers' own sign, and leave the Fermi level within 0.5 eV of the gap. At 300, 600 and 900 K it is still rising at one of those limits."]}, "run_times": {"this_property": ["r²SCAN+SOC single point with band energies, 4 runs (12 atoms, 72 k-points): from 8 s (bands at 34 k-points) to 23 s (bands at 249 k-points) on 16 vCPUs (AMD EPYC), summing to 65 s.", "BoltzTraP2, band interpolation and Boltzmann transport (12 atoms, 9 bands, 322 irreducible k-points): 5 s on 4 vCPUs (AMD EPYC).", "BoltzTraP2, band interpolation and search for valleys (12 atoms, 9 bands, 322 irreducible k-points): 3 s on 4 vCPUs (AMD EPYC).", "Together these used 18 vCPU-minutes."]}}